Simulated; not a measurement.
{"formula": "Mn(AsF6)2", "space_group": "P-1", "property": "relaxed structure and formation energy", "method": {"name": "r²SCAN+U+rVV10 (U = 1.7 eV on Mn)", "program": "dft", "known_error": "On oxides and halides with a U in our tests, it missed measured formation enthalpies by 0.03 eV per atom and volumes by 2% on average; but in 131 F-rich crystals, r²SCAN+rVV10, mostly without a U, made every volume smaller than the measured one, by 6% on average. Its competing phases and elements may have used any of our builds. Put on one zero, their energies agreed within 0.13 meV per atom in nine of ten, but about one magnetic run in fifty ended in another state."}, "notes": ["The hull is built from a list of measured and predicted phases of these elements, in the same method. Most of those were relaxed by a learned potential and then loosely by DFT, which in a few left the potential's cell as it was.", "The energies of the metals with a U, and of O₂, F₂ and Cl₂, each have a shift that is fitted to measured formation enthalpies.", "In our tests on fluorides of Cr and Co, the method favoured the metal's higher valence by about 0.2 eV per metal atom, which bears on the energy above the hull.", "A label such as F1 counts that element's sites, in the structure's order.", "The formation energy is relative to Mn's fitted energy, grey As and F₂'s fitted energy.", "Its gap is called direct or indirect in the zone of the magnetic cell, which is twice as large as the crystal's primitive cell and folds its bands.", "In our tests on five chlorides and bromides, the gap in r²SCAN with a U was up to 1.5 eV too narrow. We have tested no fluoride, whose gap may be several eV too narrow.", "r²SCAN+U+rVV10 can choose the wrong magnetic order, or give one to a crystal that really has none."], "values": {"formation_energy_eV_per_atom": -2.437, "energy_above_hull_meV_per_atom": 0, "band_gap_eV": 4.18, "gap_is_direct": true, "least_direct_gap_eV": 4.18, "density_g_per_cm3": 3.91, "volume_Å3_per_atom": 12.24, "magnetic_order": "antiferromagnetic", "kind_of_order_is_decided_in_this_method": true, "net_moment_μB_per_formula_unit": 0.0, "dimensions_of_bonding": 2, "is_polar": false, "nearest_neighbours_Å": {"As–F": 1.69, "Mn–F": 2.12}, "neighbours": {"Mn": "6 F at 2.12 Å [MnF₆ octahedron]", "As": "6 F at 1.69 to 1.82 Å [AsF₆ octahedron, angles 85 to 96°]", "F1, F4 and F5": "1 As at 1.69 to 1.70 Å", "F2, F3 and F6": "1 As at 1.79 to 1.82 Å and 1 Mn at 2.12 Å (As–F–Mn 134 to 142°)"}, "lowest_mixture_of_other_formulas": [{"formula": "AsF5", "space_group": "P6_3/mmc", "share_of_atoms": 0.4, "formation_energy_eV_per_atom": -2.223, "structure_is_from": "the Materials Project"}, {"formula": "As2F8", "space_group": "P2_1/m", "share_of_atoms": 0.333, "formation_energy_eV_per_atom": -2.255, "structure_is_by_analogy": true}, {"formula": "MnF3", "space_group": "C2/c", "share_of_atoms": 0.267, "formation_energy_eV_per_atom": -2.769, "structure_is_from": "the Materials Project"}], "energy_above_that_mixture_meV_per_atom": -58}, "structure": {"cell": {"a": 4.878, "b": 5.328, "c": 8.355, "alpha": 74.46, "beta": 90.01, "gamma": 62.47}, "sites": [["Mn", "1a", 0, 0, 0], ["As", "2i", 0.2532, 0.5111, 0.7355], ["F", "2i", -0.0179, 0.7287, 0.5638], ["F", "2i", -0.0009, 0.7194, 0.8615], ["F", "2i", 0.0724, 0.2804, 0.7907], ["F", "2i", 0.4289, 0.7271, 0.714], ["F", "2i", 0.4888, 0.7264, 0.3593], ["F", "2i", 0.4906, 0.7249, 0.067]], "relaxed_in": "r²SCAN+U+rVV10 (U = 1.7 eV on Mn)", "before_relaxation": {"source": "a guess, made by putting other elements into another crystal's structure, and relaxing or resizing it with learned potentials", "space_group": "P-1", "cell": {"a": 4.997, "b": 5.371, "c": 8.567, "alpha": 74.52, "beta": 89.73, "gamma": 62.52}, "sites": [["Mn", "1a", 0, 0, 0], ["As", "2i", 0.2722, 0.4989, 0.7459], ["F", "2i", 0.0126, 0.7156, 0.5764], ["F", "2i", 0.0224, 0.7132, 0.8668], ["F", "2i", 0.0869, 0.2769, 0.8006], ["F", "2i", 0.4507, 0.7095, 0.7248], ["F", "2i", 0.4757, 0.7428, 0.3454], ["F", "2i", 0.4803, 0.7346, 0.0616]]}}, "notes_on_the_results": {"notes": ["DFT reaches this structure both by itself and after a learned potential has taken the relaxation's first steps. No distortion of lower symmetry was looked for, except any that an order of spins or orbitals brings, so the crystal may be unstable against one.", "Through its 6 F, Mn shares corners with 6 As. Through its 6 F, As shares corners with 3 Mn.", "The strongest bonds, judged by their lengths, form layers, and the shortest contact between those is F–F at 2.84 Å.", "Another structure of this formula, a measured one (COD 4327699) in space group I-42d, lies 6 meV per atom above the crystal.", "Occupations of the d shells' natural orbitals, out of 1 for each spin, with U = 1.7 eV on Mn: Mn, majority 1.00 × 3, 0.99 × 2 and minority 0.06 × 2, 0.02 × 3."]}, "run_times": {"relaxation_and_ground_state": ["The learned potential PET-OMat, first guess at the structure, which DFT may not use (15 atoms): 9 s on 4 vCPUs (Intel Xeon).", "r²SCAN+U+rVV10 single point, 9 runs (spin-polarised): from 7 s to 9 s (both of those: 30 atoms, 16 k-points, light settings) on 16 vCPUs (AMD EPYC), summing to 72 s.", "r²SCAN+U+rVV10 single point (15 atoms, 32 k-points, spin-polarised, light settings): 12 s on 4 vCPUs (AMD EPYC).", "r²SCAN+U+rVV10 relaxation, 6 runs (spin-polarised): from 12 s (15 atoms, 60 k-points, 2 steps) to 36 s (30 atoms, 128 k-points, 2 steps) on 16 vCPUs (AMD EPYC), summing to 2.2 min.", "r²SCAN+U+rVV10 single point with band energies, 2 runs (30 atoms, 128 k-points, spin-polarised): 37 s (bands at 52 k-points) and 56 s (bands at 113 k-points) on 16 vCPUs (AMD EPYC).", "Together these used 81 vCPU-minutes."]}}